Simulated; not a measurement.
{"formula": "LaY2Te3", "space_group": "Immm", "property": "optical response and colour of a metal", "method": {"name": "r²SCAN+rVV10", "program": "dft", "known_error": "In our tests on 21 metals, its reflectance near 633 nm missed the measured one by 4 percentage points in the median, but by 19 to 28 in copper, TiN and AuAl₂, and in an earlier test by 38 in VN."}, "notes": ["The spectrum is that of independent particles, without local fields or spin–orbit coupling. The free electrons' damping isn't calculated, but taken as 0.1 eV. The transitions between bands are smeared by 0.1 eV, and their lifetimes, which would smooth peaks and dips, are left out.", "A reflectance is a flat surface's at normal incidence, and the colour is that of its mirror reflection in daylight. They and ε are means over polarisations. The film is free-standing and has that mean ε, and the sunlight is AM1.5G. The sphere is far smaller than the wavelength, and a value for a range is a mean over photon energy. The dip is the lowest clear local minimum from 390 to 750 nm, and its place is only rough.", "r²SCAN+rVV10 misplaces the f levels of La, so the transitions from or to them are unreliable.", "The lowest plasmon is taken as the first energy at which ε₁ rises through zero with an ε₂ under 2, or under 5 if that zero is sharp. The strongest peak of energy loss can lie far higher. Over 8 eV ε₁ often grazes zero, so the plasmon can be many eV wide, and another zero could have counted. Its energy hasn't been tested against measurement."], "caution": "The crystal's structure or ground state is in some doubt; see the notes after the results.", "values": {"unscreened_plasma_energy_of_free_electrons_eV": 4.63, "least_unscreened_plasma_energy_over_polarisations_eV": 3.82, "polarisation_of_plasmon_and_onset": "along b", "lowest_plasmon_eV": 15.31, "interband_onset_eV": null, "reflectance_percent": {"450 nm": 12, "550 nm": 21, "633 nm": 38, "650 nm": 41}, "permittivity_at_633_nm": {"ε1": -1.5, "ε2": 3.6}, "dip_in_reflectance": {"wavelength_nm": 470, "reflectance_percent": 12}, "interband_ε2": {"0.5 eV": 52, "0.75 eV": 12, "1 eV": 5.7, "1.25 eV": 3.6, "1.5 eV": 3.5, "2 eV": 3.2, "3 eV": 2.0, "5 eV": 9.4}, "plasmonic_quality_−ε1/ε2_at_633_nm": 0.42, "colour_CIELAB": {"L*": 55, "a*": 16, "b*": 22, "C*": 27}, "sunlight_absorbed_by_an_opaque_piece_percent": 47, "daylight_through_a_10_nm_film_percent": 73, "width_of_hyperbolic_range_eV": 0.0, "absorption_of_a_small_sphere_in_water_um2_per_um3": {"400 to 700 nm": 25, "700 to 1350 nm": 18}, "mean_interband_ε2_from_800_to_2500_nm": 11}, "structure": {"cell": {"a": 4.401, "b": 6.25, "c": 13.319}, "sites": [["La", "2a", 0, 0, 0], ["Y", "4i", 0, 0, 0.343], ["Te", "2d", 0.5, 0, 0.5], ["Te", "4j", 0.5, 0, 0.1786]], "relaxed_in": "r²SCAN+rVV10", "starting_structure": "a calculated one from the Alexandria database"}, "ground_state": {"method": "r²SCAN+rVV10", "program": "dft", "energy_above_hull_meV_per_atom": 31, "magnetic_order": "none"}, "notes_on_the_results": {"notes": ["The free electrons' plasma energy is 4.63 eV (4.7 along a, 5.2 along b and 3.8 along c). The plasmon is given for light polarised along b, where the crystal conducts best. That polarisation's ε₁ first rises through zero at 2.23 eV, but with an ε₂ of 2.9 that is too damped to count as a plasmon. With such a loss a zero counts only if its width is under a fifth of its energy, and this one's width is 0.80 eV. The lowest zero that is sharp, or has little loss, is the plasmon at 15.31 eV.", "Up to 8 eV, the mean ε₂ of the transitions between bands has a local peak of 9.9 at 5.3 eV. For light polarised along b, the ε₂ of the transitions between bands is already over 1 at 0.3 eV, the lowest energy that is looked at, so no onset is given. A clear window, in which it stays under 1 just above the plasmon, is looked for only where the plasmon lies under 5 eV.", "At 633 nm, depending on the polarisation, it reflects 36% along a, 43% along b and 36% along c, a contrast of 7 points.", "Between 0.5 and 5 eV, a small sphere of it in water absorbs with its most prominent peak at 1.75 eV, where its cross-section for each volume is 46 μm² per μm³ and ε is −3.2 + 3.4i for the polarisation that absorbs most. The sphere's plasmon needs ε₁ near −3.5 and a small ε₂.", "From 6.00 eV to 6.58 eV, ε₁ is negative for one polarisation and positive for another, and that is the widest of several such stretches. But to count as hyperbolic it has to be larger in size than ε₂ in both, and no such range is 0.05 eV wide. Within that stretch it comes nearest at 6.11 eV, where ε is −0.44 + 7.7i along a, 0.45 + 8.1i along b and 0.32 + 9.0i along c.", "The remaining notes are on the crystal's structure and ground state.", "Another structure of this formula, one from OQMD in space group P-3m1, lies 11 meV per atom below the crystal."]}, "run_times": {"this_property": ["r²SCAN+rVV10 single point with independent-particle optics (6 atoms, 320 k-points, 160-point k-mesh for the optics, 114 bands, k·p interpolation between the k-points): 2.5 min on 4 vCPUs (Intel Xeon)."]}}